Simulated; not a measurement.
{"formula": "Pt9Cu2Au", "space_group": "P4/mmm", "property": "Bader charges", "method": {"name": "r²SCAN, with Bader's analysis of the density", "program": "our DFT code", "known_error": "In our tests on over 100 crystals, our DFT code's and VASP's mean charges of an element differed by 0.01 e in the median, and by about 0.3 e at most, in perchlorates, where our DFT code's match a calculation with all the electrons."}, "notes": ["Sites are numbered by element in the order of the structure's list, and are given only where an element's atoms differ by 0.05 e or more.", "A Bader charge is not an oxidation state: in a salt it's usually smaller, and in an alloy it also counts how the atoms share the space.", "Our own script averages the atoms' charges, and gives any maximum of the density on a bond between two like atoms of a non-metal or metalloid to those atoms.", "Electrons between the atoms, as in an electride, count as an atom's unless the density has a maximum there.", "The values leave out spin–orbit coupling."], "values": {"mean_charges_e": {"Pt": -0.12, "Cu": 0.51, "Au": 0.06}, "charges_of_unlike_sites_e": {"Pt1": -0.07, "Pt2": -0.16, "Pt3": -0.14, "Pt4": -0.1}, "mean_basin_volumes_Å3": {"Pt": 15.9, "Cu": 9.9, "Au": 15.4}}, "structure": {"cell": {"a": 3.903, "c": 11.719}, "sites": [["Pt", "1a", 0, 0, 0], ["Pt", "2e", 0, 0.5, 0.5], ["Pt", "2g", 0, 0, 0.338], ["Pt", "4i", 0, 0.5, 0.1759], ["Cu", "2h", 0.5, 0.5, 0.3367], ["Au", "1c", 0.5, 0.5, 0]], "relaxed_in": "r²SCAN", "starting_structure": "a calculated one from the Alexandria database"}, "ground_state": {"method": "r²SCAN", "program": "our DFT code", "energy_above_hull_meV_per_atom": 25, "magnetic_order": "none"}, "run_times": {"this_property": ["Our DFT code, r²SCAN single point with Bader charges (12 atoms, 486 k-points): 62 s on 4 vCPUs (Intel Xeon)."]}}